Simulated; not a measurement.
{"formula": "CsReH2Cl8", "space_group": "P-1", "property": "effective masses", "method": {"name": "r²SCAN+rVV10 without spin–orbit coupling or phonons, as the bare bands' conductivity masses, averaged over each edge's carriers at 300 K", "program": "The DFT code and BoltzTraP2 26.3.1"}, "notes": ["A carrier's mass is the harmonic mean over directions.", "The distance to the next band is the least at one k-point, among the states within 0.1 eV of the edge.", "Spin–orbit coupling on its heavy atoms can change the masses markedly.", "The moments are held in their order, which a real crystal may have lost at 300 K. Another order, even of nearly the same energy, can halve or double a heavy mass.", "Values are capped at 50 mₑ. A heavier mass is only rough, and the interpolation's noise can make it far too light.", "The remaining notes are on the crystal's structure and ground state.", "Without a U, the gap in r²SCAN+rVV10 of a compound with moments on an open d shell can be several times too narrow.", "The magnetic orders were compared without spin–orbit coupling, which is strong on Re, and can change which is lowest.", "r²SCAN+rVV10 can choose the wrong magnetic order, or give one to a crystal that really has none."], "caution": "Some of these results are doubtful; see the notes after them.", "structure": {"cell": {"a": 6.333, "b": 6.121, "c": 8.782, "alpha": 91.26, "beta": 60.44, "gamma": 81.6}, "sites": [["Cs", "1a", 0, 0, 0], ["Re", "1b", 0, 0, 0.5], ["H", "2i", 0.5359, 0.6173, 0.2811], ["Cl", "2i", 0.0044, 0.3053, 0.6543], ["Cl", "2i", 0.3025, 0.1046, 0.2431], ["Cl", "2i", 0.304, 0.7867, 0.5431], ["Cl", "2i", 0.3346, 0.4475, 0.8882]], "relaxed_in": "r²SCAN+rVV10", "starting_structure": "a calculated one from the Alexandria database"}, "values": {"electron_mass_mₑ": 8.6, "electron_masses_by_direction_mₑ": {"at 12° from [10−1]": 4.6, "at 14° from the normal to the ac plane": 7.9, "at 16° from a": "over 50"}, "electron_density_of_states_mass_mₑ": 8.1, "effective_density_of_conduction_states_at_300_K_per_cm3": 5.8e+20, "distance_to_the_next_conduction_band_of_its_spin_eV": 0.69, "hole_mass_mₑ": 8.1, "hole_masses_by_direction_mₑ": {"at 2° from b": 3.4, "at 11° from a": 14, "normal to the ab plane": "over 50"}, "hole_density_of_states_mass_mₑ": 10, "effective_density_of_valence_states_at_300_K_per_cm3": 8.1e+20, "distance_to_the_next_valence_band_of_its_spin_eV": 0.03}, "ground_state": {"method": "r²SCAN+rVV10", "program": "dft", "energy_above_hull_meV_per_atom": 7, "magnetic_order": "antiferromagnetic"}, "notes_on_the_results": {"notes": ["Electrons: 4.57 mₑ at 12° from [10−1], 7.90 at 14° from the normal to the ac plane and 390 at 16° from a, with a harmonic mean of 8.62. Their density-of-states mass, with all bands and valleys, is 8.11 mₑ. At the edge's own wavevector, the next band of its spin lies 0.77 eV higher. Among the states within 0.1 eV of the edge, that vertical distance falls to about 0.69 eV.", "Holes: 3.39 mₑ at 2° from b, 14.3 at 11° from a and 160 normal to the ab plane, with a harmonic mean of 8.08. Their density-of-states mass, with all bands and valleys, is 10.1 mₑ. At the edge's own wavevector, the next band of its spin lies 0.16 eV lower. Among the states within 0.1 eV of the edge, that vertical distance falls to about 0.03 eV.", "The gap of these bands, 0.28 eV, is well under HSE06's, 1.27, so their edges may be other states than the real ones, or have other shapes.", "The magnetic cell is twice as large as the crystal's primitive cell. That folds the bands, so the next band can be the same one, brought from another wavevector.", "The remaining notes are on the crystal's structure and ground state.", "The crystal's relaxation moved far from the starting structure.", "The crystal's strongest bonds, judged by their lengths, formed layers before its relaxation, and now form a three-dimensional network."], "on_the_method": {"known_error": "We have no test on magnets or on bands as narrow as its electrons' and holes', whose masses depend strongly on the functional, and whose real carriers often hop as small polarons."}}, "run_times": {"this_property": ["r²SCAN+rVV10 single point with band energies, 6 runs (24 atoms, 72 k-points, spin-polarised): from 13 s (bands at 2 k-points) to 2.0 min (bands at 320 k-points) on 16 vCPUs, summing to 6.5 min.", "BoltzTraP2, band interpolation and Boltzmann transport (24 atoms, 6 bands, 376 irreducible k-points): 5 s on 4 vCPUs (AMD EPYC).", "Together these used 1.7 vCPU-hours."]}}